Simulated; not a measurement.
{"formula": "RuZn13", "space_group": "C2/m", "property": "Mössbauer parameters", "of": {"nucleus": "99Ru"}, "method": {"name": "r²SCAN", "program": "dft", "known_error": "In our tests its isomer shifts missed 11 measured ones by 0.06 mm/s on average, of a range of 1.9."}, "notes": ["The parameters are for atoms at rest. Velocities are for the γ ray of 89.4 keV. The coupling is eQVzz, for the excited level's tabulated quadrupole moment Q of +231 mb (Stone, IAEA, INDC(NDS)-0833, 2021).", "The isomer shift is against Ru metal, from the density at the nucleus by a straight line that is fitted to the measured shifts of 11 sites. Four of those are complex ions, which we calculated in salts of our own choice. We haven't compared this nucleus's calculated couplings with measured ones."], "values": {"sites": {"Ru": {"isomer_shift_mm_per_s": -0.52, "quadrupole_coupling_mm_per_s": -0.12, "Vzz_1e21_V_per_m2": -1.6, "asymmetry": 0.69, "Vzz_axis": "towards a neighbouring Zn"}}}, "structure": {"cell": {"a": 10.727, "b": 7.505, "c": 5.084, "beta": 100.65}, "sites": [["Ru", "2a", 0, 0, 0], ["Zn", "2c", 0, 0, 0.5], ["Zn", "4i", 0.2247, 0, 0.8713], ["Zn", "4i", 0.3857, 0, 0.5616], ["Zn", "8j", 0.0776, 0.2985, 0.8176], ["Zn", "8j", 0.1781, 0.1834, 0.3011]], "relaxed_in": "r²SCAN", "starting_structure": "a calculated one, made by putting other elements into a structure from the Materials Project or the Crystallography Open Database and relaxing it with the learned potential PET-OMat"}, "ground_state": {"method": "r²SCAN", "program": "dft", "energy_above_hull_meV_per_atom": 0, "magnetic_order": "none"}, "notes_on_the_results": {"notes": ["By Löwdin's projections, Ru's d orbitals hold 8.16 electrons, and dxy + dx²−y² − (dxz + dyz)/2 − dz² is −0.05, with z along the axis of Vzz. These counts move charge from anions to cations, so they compare only between sites with like neighbours, and to about 0.03 electron. A positive imbalance makes Vzz more positive, but uneven p orbitals, which aren't counted, often outweigh it."]}, "run_times": {"this_property": ["r²SCAN single point with electric field gradients, 2 runs (14 atoms): 16 s (480 k-points) and 33 s (1,000 k-points) on 16 vCPUs (AMD EPYC).", "r²SCAN single point (14 atoms, 480 k-points): 29 s on 16 vCPUs (AMD EPYC).", "Together these used 21 vCPU-minutes."]}}